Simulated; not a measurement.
{"formula": "La5YCo3", "space_group": "C2/m", "property": "plasma frequency and Fermi velocity", "method": {"name": "r²SCAN", "program": "The DFT code and BoltzTraP2 26.3.1", "known_error": "In our tests on 28 metals, its plasma frequencies missed the measured ones by 13% in the median and were mostly too high, most of all in the magnets Fe and FeSn, at 1.7 and 2.6 times the measured."}, "notes": ["BoltzTraP2 interpolated the bands from 2257 irreducible k-points. The sums over the Fermi surface are at 300 K, without spin–orbit coupling. The plasma frequency is Drude's, unscreened. All electrons are taken to have one mean free path λ, which isn't calculated. Correlations that make electrons heavier are left out.", "The remaining notes are on the crystal's structure and ground state.", "r²SCAN puts the magnetic metals Cr, Fe and Co too low in energy beside many of their compounds, so one that has been made can seem unstable, most of all where that element is among its competing phases."], "structure": {"cell": {"a": 12.416, "b": 9.364, "c": 10.178, "beta": 115.5}, "sites": [["La", "4g", 0, 0.3099, 0], ["La", "4i", 0.1056, 0, 0.287], ["La", "4i", 0.4392, 0, 0.6246], ["La", "8j", 0.1657, 0.1863, 0.6724], ["Y", "4i", 0.233, 0, 0.039], ["Co", "2a", 0, 0, 0], ["Co", "2c", 0, 0, 0.5], ["Co", "4i", 0.3321, 0, 0.8364], ["Co", "4i", 0.3361, 0, 0.3352]], "relaxed_in": "r²SCAN", "starting_structure": "a calculated one from the Alexandria database"}, "values": {"plasma_frequency_eV": 2.05, "rms_fermi_velocity_1e5_m_per_s": 2.59, "resistivity_times_mean_free_path_1e-16_ohm_m2": 32.5, "lowest_plasma_frequency_eV": 1.8, "highest_plasma_frequency_eV": 2.25, "resistivity_times_mean_free_path_along_best_axis_1e-16_ohm_m2": 27.7, "resistivity_times_mean_free_path_along_worst_axis_1e-16_ohm_m2": 39.2}, "ground_state": {"method": "r²SCAN", "program": "dft", "energy_above_hull_meV_per_atom": 101, "magnetic_order": "none"}, "notes_on_the_results": {"notes": ["The plasma frequency is 2.25 eV at 11° from a, 2.06 along b and 1.80 at 11° from the normal to the ab plane, with a root mean square of 2.05. On their own k-mesh, these sums have 0.71 states per eV and atom at the Fermi level.", "The resistivity times λ is 27.7 × 10⁻¹⁶ Ω m² at 11° from a, 32.6 along b and 39.2 at 11° from the normal to the ab plane, with a harmonic mean of 32.5."]}, "run_times": {"this_property": ["r²SCAN single point with band energies, 12 runs (18 atoms, 100 k-points): from 25 s (bands at 46 k-points) to 4.7 min (bands at 753 k-points) on 16 vCPUs, summing to 19 min.", "BoltzTraP2, band interpolation and Boltzmann transport, 5 runs (18 atoms): from 2 s (12 bands, 46 irreducible k-points) to 22 s (12 bands, 2,257 irreducible k-points) on 4 vCPUs (Intel Xeon), summing to 32 s.", "Together these used 5.1 vCPU-hours."]}}